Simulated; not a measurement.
{"formula": "Sr4MnRuO8", "space_group": "P4/mmm", "property": "electric field gradients and quadrupole couplings", "method": {"name": "r²SCAN+U (U = 1.7 eV on Mn)", "program": "dft", "known_error": "In our tests on 74 crystals, none a known magnet or with a U, 83 quadrupole couplings lay typically 10% from the measured ones, but small ones can be far off, and in four salts with nearly degenerate d orbitals Fe's Mössbauer splittings were mostly 1.6 to 3 times too large."}, "notes": ["The gradients are for atoms at rest. Vzz is the tensor's principal value of largest size. A coupling is the size of eQVzz/h, for the isotope's tabulated quadrupole moment Q (Stone, IAEA, INDC(NDS)-0833, 2021). A site's number counts its element's sites in the structure's order.", "The remaining notes are on the crystal's structure and ground state.", "r²SCAN+U can choose the wrong magnetic order, or give one to a crystal that really has none."], "caution": "The crystal's structure or ground state is in some doubt; see the notes after the results.", "values": {"sites": {"Sr1": {"Vzz_1e21_V_per_m2": -3.94, "asymmetry": 0.16, "isotope": "87Sr", "quadrupole_coupling_size_MHz": 29.1, "highest_NQR_line_MHz": 4.84}, "Sr2": {"Vzz_1e21_V_per_m2": -1.42, "asymmetry": 0.07, "isotope": "87Sr", "quadrupole_coupling_size_MHz": 10.5, "highest_NQR_line_MHz": 1.75}, "Mn": {"Vzz_1e21_V_per_m2": 1.94, "asymmetry": 0.35, "Vzz_axis": "at right angles to c (towards a neighbouring O)", "isotope": "55Mn", "quadrupole_coupling_size_MHz": 15.5, "highest_NQR_line_MHz": 4.54}, "Ru": {"Vzz_1e21_V_per_m2": 7.35, "asymmetry": 0.69, "isotope": "101Ru", "quadrupole_coupling_size_MHz": 81.8, "highest_NQR_line_MHz": 22.8}, "O1": {"Vzz_1e21_V_per_m2": 10.1, "asymmetry": 0.06, "isotope": "17O", "quadrupole_coupling_size_MHz": 6.27, "highest_NQR_line_MHz": 1.88}, "O2": {"Vzz_1e21_V_per_m2": 11.8, "asymmetry": 0.08, "isotope": "17O", "quadrupole_coupling_size_MHz": 7.29, "highest_NQR_line_MHz": 2.18}, "O3": {"Vzz_1e21_V_per_m2": 5.94, "asymmetry": 0.08, "isotope": "17O", "quadrupole_coupling_size_MHz": 3.68, "highest_NQR_line_MHz": 1.1}, "O4": {"Vzz_1e21_V_per_m2": 6.6, "asymmetry": 0.3, "isotope": "17O", "quadrupole_coupling_size_MHz": 4.08, "highest_NQR_line_MHz": 1.2}}}, "structure": {"cell": {"a": 3.861, "c": 12.551}, "sites": [["Sr", "2g", 0, 0, 0.3485], ["Sr", "2h", 0.5, 0.5, 0.1385], ["Mn", "1a", 0, 0, 0], ["Ru", "1d", 0.5, 0.5, 0.5], ["O", "2e", 0, 0.5, 0.5], ["O", "2f", 0, 0.5, 0], ["O", "2g", 0, 0, 0.156], ["O", "2h", 0.5, 0.5, 0.3388]], "relaxed_in": "r²SCAN+U (U = 1.7 eV on Mn)", "starting_structure": "a calculated one from the Materials Project"}, "ground_state": {"method": "r²SCAN+U", "program": "dft", "energy_above_hull_meV_per_atom": 11, "magnetic_order": "antiferromagnetic"}, "notes_on_the_results": {"notes": ["By Löwdin's projections, Mn's d orbitals hold 5.00 electrons, and dxy + dx²−y² − (dxz + dyz)/2 − dz² is +0.09, with z along the axis of Vzz. These counts move charge from anions to cations, so they compare only between sites with like neighbours, and to about 0.03 electron. A positive imbalance makes Vzz more positive, but uneven p orbitals, which aren't counted, often outweigh it.", "At Sr1, Sr2, Ru, O1, O2, O3 and O4, a coarser mesh of k-points may change the gradient by up to a quarter, or by 0.04 × 10²¹ V/m² where it is small.", "The gradients are those of the magnetic state, whose order, uneven filling of the orbitals or slight distortion can give a site a gradient or an asymmetry that the structure's symmetry forbids. Where it makes a site's atoms differ, the largest is given. Vzz runs from +8.7 to +10.1 at O1 and from +10.8 to +11.8 at O2. An NQR line leaves out the hyperfine field of that order, which would split it.", "The remaining notes are on the crystal's structure and ground state.", "The crystal lies 11 meV per atom above another structure of this formula, one from the Materials Project in space group Cmmm.", "In its magnetic order, a distortion strains the crystal by up to 0.8%, which is averaged out in the structure that is given.", "The electrons with a U may settle in several states, and this is the lowest that a search found in this cell.", "The crystal comes out as a metal with its U, which suits insulators: a U favours moments, and an order of charges or orbitals that would open a gap can be missed.", "The ground state leaves out spin–orbit coupling, which is strong on Ru, and can change or remove the moments, and with them the order and any gap."]}, "run_times": {"this_property": ["r²SCAN+U single point with electric field gradients, 2 runs (28 atoms, spin-polarised): 48 s (162 k-points) and 70 s (270 k-points) on 16 vCPUs (AMD EPYC).", "r²SCAN+U single point (28 atoms, 256 k-points, spin-polarised): 3.9 min on 16 vCPUs (Intel Xeon).", "Together these used 93 vCPU-minutes."]}}